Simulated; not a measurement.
{"formula": "La6PdCu", "space_group": "I4/mmm", "property": "electric field gradients and quadrupole couplings", "method": {"name": "r²SCAN", "program": "our DFT code", "known_error": "In our tests on 74 crystals, none a known magnet or with a U, 83 quadrupole couplings lay typically 10% from the measured ones, but small ones can be far off, and in four salts with nearly degenerate d orbitals Fe's Mössbauer splittings were mostly 1.6 to 3 times too large."}, "notes": ["The gradients are for atoms at rest. Vzz is the tensor's principal value of largest size. A coupling is the size of eQVzz/h, for the isotope's tabulated quadrupole moment Q (Stone, IAEA, INDC(NDS)-0833, 2021). A site's number counts its element's sites in the structure's order.", "The gradient at Pd is what is left of large parts that cancel. In our repeats of gradients over 0.3 × 10²¹ V/m² that passed our other checks, our DFT code's and VASP's sizes differed by over a quarter at 3 of 36 sites of Pd and 12 of 55 of Pt.", "The gradients are those of the magnetic state, whose order, uneven filling of the orbitals or slight distortion can give a site a gradient or an asymmetry that the structure's symmetry forbids. Where it makes a site's atoms differ, the largest is given. An NQR line leaves out the hyperfine field of that order, which would split it.", "The remaining notes are on the crystal's structure and ground state.", "r²SCAN can give a metal moments that are too large, or that the real one lacks, and can choose the wrong order."], "caution": "Some of these results are doubtful; see the notes after them.", "values": {"sites": {"La1": {"Vzz_1e21_V_per_m2": 2.94, "asymmetry": 0.0, "isotope": "139La", "quadrupole_coupling_size_MHz": 14.6, "highest_NQR_line_MHz": 3.13}, "La2": {"Vzz_1e21_V_per_m2": 3.77, "asymmetry": 0.4, "isotope": "139La", "quadrupole_coupling_size_MHz": 18.8, "highest_NQR_line_MHz": 3.95}, "Pd": {"Vzz_1e21_V_per_m2": -2.44, "asymmetry": 0.0, "isotope": "105Pd", "quadrupole_coupling_size_MHz": 38.9, "highest_NQR_line_MHz": 11.7}, "Cu": {"Vzz_1e21_V_per_m2": -2.4, "asymmetry": 0.0, "Vzz_axis": "along c", "isotope": "63Cu", "quadrupole_coupling_size_MHz": 12.8, "highest_NQR_line_MHz": 6.39}}}, "structure": {"cell": {"a": 5.293, "c": 17.837}, "sites": [["La", "4e", 0, 0, 0.2514], ["La", "8g", 0, 0.5, 0.0985], ["Pd", "2a", 0, 0, 0], ["Cu", "2b", 0, 0, 0.5]], "relaxed_in": "r²SCAN", "starting_structure": "a calculated one from the Alexandria database"}, "ground_state": {"method": "r²SCAN", "program": "our DFT code", "energy_above_hull_meV_per_atom": 41, "magnetic_order": "antiferromagnetic"}, "notes_on_the_results": {"notes": ["By Löwdin's projections, Cu's d orbitals hold 9.71 electrons, and dxy + dx²−y² − (dxz + dyz)/2 − dz² is 0.00, with z along the axis of Vzz. These counts move charge from anions to cations, so they compare only between sites with like neighbours, and to about 0.03 electron. A positive imbalance makes Vzz more positive, but uneven p orbitals, which aren't counted, often outweigh it.", "At La1, La2 and Pd, a coarser mesh of k-points may change the gradient by up to a quarter, or by 0.04 × 10²¹ V/m² where it is small."]}, "run_times": {"this_property": ["Our DFT code, r²SCAN single point with electric field gradients, 2 runs (16 atoms, spin-polarised): 91 s (196 k-points) and 3.5 min (392 k-points) on 16 vCPUs (AMD EPYC).", "Our DFT code, r²SCAN single point (16 atoms, 196 k-points, spin-polarised): 71 s on 16 vCPUs (AMD EPYC).", "Together these used 99 vCPU-minutes."]}}